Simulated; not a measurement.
{"formula": "CsAlP2S7", "space_group": "C2", "property": "refractive index and optical absorption", "method": {"name": "r²SCAN+rVV10 by independent particles, moved to HSE06's gap, without excitons, local fields, phonons or spin–orbit coupling", "program": "dft", "known_error": "In our tests on 54 crystals with direct gaps over 1.2 eV, it missed the refractive index measured below the gap by 3% on average, while Abbe numbers were about a quarter too high, and absorption near the edge was often only half the measured."}, "notes": ["Local fields, which are strong in a molecule or a molecular ion, would lower the index most along its bonds, and can halve the birefringence.", "The onsets share the error of HSE06's gap. In our tests on 150 semiconductors to which it gave 1 to 4 eV, HSE06 missed the measured gap by 0.3 eV on average, and was up to about 1 eV too narrow in ionic ones.", "The remaining notes are on the crystal's structure and ground state.", "The gap in r²SCAN+rVV10 is typically 20 to 30% too narrow, by our tests."], "values": {"refractive_index_at_long_wavelengths": 2.18, "electronic_permittivity": 4.76, "refractive_index_at_589_nm": 2.27, "refractive_index_at_589_nm_by_polarisation": {"nearly perpendicular to the ab plane": 2.16, "along b": 2.28, "at 5° from a": 2.35}, "birefringence_at_long_wavelengths": 0.149, "birefringence_at_589_nm": 0.185, "abbe_number": 19, "onset_of_direct_absorption_at_1_per_μm_eV": 3.83, "onset_above_band_gap_eV": 0.15, "onset_of_direct_absorption_at_10_per_μm_eV": 4.04, "direct_absorption_at_589_nm_per_μm": 0, "efficiency_of_an_ideal_solar_cell_0.5_μm_thick_by_direct_absorption_percent": 0.3}, "structure": {"cell": {"a": 8.589, "b": 9.543, "c": 6.723, "beta": 97.31}, "sites": [["Cs", "2a", 0, 0, 0], ["Al", "2b", 0, 0.5884, 0.5], ["P", "4c", 0.2006, 0.239, 0.5737], ["S", "2b", 0, 0.1062, 0.5], ["S", "4c", 0.1389, 0.4125, 0.7166], ["S", "4c", 0.1596, 0.6158, 0.233], ["S", "4c", 0.1842, 0.7603, 0.6681]], "relaxed_in": "r²SCAN+rVV10", "starting_structure": "a calculated one from the Open Quantum Materials Database"}, "ground_state": {"method": "r²SCAN+rVV10", "program": "dft", "energy_above_hull_meV_per_atom": 0, "magnetic_order": "none"}, "notes_on_the_results": {"notes": ["Every transition is moved up by 0.76 eV, which makes the least direct gap 3.71 eV, as in HSE06. The band gap in HSE06 is 3.69 eV, and without phonons nothing is absorbed between the two.", "The transition across r²SCAN+rVV10's least direct gap, at Γ, is weak: its Kane energy 2|p|²/m is 0.22 eV, as a mean over polarisations. The first transition at that point whose mean Kane energy is 1 eV or more lies 1.52 eV higher.", "Some polarisation reaches 1 per μm at 3.73 eV, and at 3.91 eV all of them do, a spread of 0.18 eV. The first polarisation lies at 20° from a and the last at 6° from c, 84° apart. In between, the strongest absorption falls back to 1.4 per μm, at 3.83 eV.", "Up to 11 eV, the mean ε₂, smoothed by 0.1 eV, has peaks of 4.7 at 5.3 eV, 5.9 at 6.4 eV and 7.7 at 8.9 eV."]}, "run_times": {"this_property": ["HSE06 single point with band energies (11 atoms, 42 k-points, bands at 5 k-points): 17 s on 16 vCPUs (AMD EPYC).", "r²SCAN+rVV10 single point with independent-particle optics (11 atoms, 75 k-points, 83 bands, k·p interpolation between the k-points): 62 s on 4 vCPUs (AMD EPYC).", "r²SCAN+rVV10 single point with independent-particle optics (11 atoms, 75 k-points, 1 k-point for the optics, 23 empty bands): 42 s on 4 vCPUs (AMD EPYC).", "Together these used 11 vCPU-minutes."]}}